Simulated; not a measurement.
{"formula": "Cs2UO2Cl4", "space_group": "C2/m", "property": "lattice thermal conductivity", "of": {"temperature_K": 300}, "method": {"name": "the phonons' Boltzmann equation with three-phonon, four-phonon and isotope scattering, and wave-like tunnelling between branches, on forces from r²SCAN+rVV10", "program": "The DFT code, and phono3py 4.13, with our own scripts for the force constants, the four-phonon rates and the isotopes' scattering", "known_error": "In our test of r²SCAN near 300 K on 7 crystals with such strongly damped phonons, it was typically a factor of 1.4 from the measured value, and mostly too low. Our first tests had four-phonon rates from the quartic constants alone. With this record's method, on r²SCAN's or r²SCAN+rVV10's forces from the DFT code, 68 crystals' conductivities near 300 K lay a median of 12% above their measured values, and missed them by a factor of 1.3 on average. Most of those have no molecular ion."}, "notes": ["The conductivity is a mean over directions, for the perfect lattice as it is at 0 K, whether or not that survives to this temperature.", "The force constants were fitted to the forces in 158 randomly displaced supercells, with Born charges found by perturbation theory with r²SCAN.", "The strongest bonds set the cubic forces' share, which says little of a loosely held atom.", "The carriers' medians are weighted by the heat that each mode carries, and that of the free path needn't be the product of the other two. These medians follow whichever modes still carry the heat, so more scattering can raise them.", "Branches are counted from the lowest at each wavevector.", "The phonons' mesh has 1,170 wavevectors, and a listed mode's share of the heat is that of all its equivalent wavevectors together. The modes nearest Γ also stand for the longer waves that the mesh misses, so their shares, and those of the lowest frequencies, depend on the mesh.", "Tunnelling between branches is in the conductivity, and is left out of the shares of the heat and of the medians.", "Wavevectors q are in the reciprocal axes of the conventional cell.", "The vibrations are calculated without spin–orbit coupling, which can shift them with such heavy atoms.", "The remaining notes are on the crystal's structure and ground state.", "Where empty 5f levels set the gap, that in r²SCAN+rVV10 can be far narrower than a hybrid functional's, and we haven't tested it against measurement.", "With spin–orbit coupling a gap in r²SCAN+rVV10 is usually too narrow, so it needn't be nearer the real one than the gap without."], "caution": "Some of these results are doubtful; see the notes after them.", "structure": {"cell": {"a": 11.818, "b": 7.581, "c": 5.805, "beta": 101.41}, "sites": [["Cs", "4i", 0.3331, 0, 0.6756], ["U", "2a", 0, 0, 0], ["O", "4i", 0.1206, 0, 0.2394], ["Cl", "8j", 0.1009, 0.2543, 0.7945]], "relaxed_in": "r²SCAN+rVV10", "starting_structure": "a measured one from the Crystallography Open Database"}, "values": {"conductivity_W_per_m_K": 0.56, "conductivity_by_axis_W_per_m_K": {"a": 0.56, "b": 0.6, "c": 0.55}, "principal_conductivities_W_per_m_K": [0.46, 0.6, 0.61], "isotopically_pure_conductivity_W_per_m_K": null, "conductivity_in_100_nm_grains_W_per_m_K": 0.49, "conductivity_by_axis_within_one_100_nm_grain_W_per_m_K": {"a": 0.49, "b": 0.51, "c": 0.49}, "frequency_below_which_heat_is_carried_in_100_nm_grains_cm-1": {"50%": 30, "90%": 257}, "percent_of_heat_by_the_lowest_three_branches_in_100_nm_grains": 64, "lattice_thermal_diffusivity_mm2_per_s": 0.42, "isochoric_heat_capacity_MJ_per_m3_K": 1.33, "heat_carriers": {"median_free_path_nm": 6.7, "median_speed_km_per_s": 1.3, "median_lifetime_ps": 4.7, "percent_of_heat_capacity_that_carries_half_the_heat": 1.6}, "frequency_below_which_heat_is_carried_cm-1": {"50%": 28, "90%": 253}, "percent_of_heat_by_frequency_cm-1": {"0 to 50": 73, "50 to 100": 10, "100 to 150": 3, "150 to 200": 0, "200 to 250": 2, "250 to 300": 8, "over 300": 3}, "percent_of_heat_by_branch": {"1": 23, "2": 21, "3": 24, "4": 3, "5": 2, "6": 2, "7 to 27": 24}, "modes_that_carry_the_most_heat": [{"branch": 3, "at": "q = (0, 1/9, 0)", "equivalent_wavevectors": 2, "frequency_cm-1": 12, "speed_km_per_s": 2.5, "lifetime_ps": 64, "percent_of_heat": 4.1}, {"branch": 3, "at": "q = (0, 1/9, 1/13)", "equivalent_wavevectors": 4, "frequency_cm-1": 16, "speed_km_per_s": 2.4, "lifetime_ps": 15, "percent_of_heat": 1.6}, {"branch": 3, "at": "q = (0, 0, 1/13)", "equivalent_wavevectors": 2, "frequency_cm-1": 12, "speed_km_per_s": 2.6, "lifetime_ps": 25, "percent_of_heat": 1.6}, {"branch": 3, "at": "q = (1/5, 0, 0)", "equivalent_wavevectors": 2, "frequency_cm-1": 15, "speed_km_per_s": 2.5, "lifetime_ps": 19, "percent_of_heat": 1.5}, {"branch": 1, "at": "q = (0, 1/9, 1/13)", "equivalent_wavevectors": 4, "frequency_cm-1": 9, "speed_km_per_s": 1.3, "lifetime_ps": 49, "percent_of_heat": 1.5}, {"branch": 3, "at": "q = (1/5, 0, −1/13)", "equivalent_wavevectors": 2, "frequency_cm-1": 19, "speed_km_per_s": 2.7, "lifetime_ps": 17, "percent_of_heat": 1.4}, {"branch": 2, "at": "q = (1/5, 1/9, −1/13)", "equivalent_wavevectors": 4, "frequency_cm-1": 12, "speed_km_per_s": 1.4, "lifetime_ps": 37, "percent_of_heat": 1.4}, {"branch": 3, "at": "q = (1/5, 1/9, 0)", "equivalent_wavevectors": 4, "frequency_cm-1": 19, "speed_km_per_s": 2.5, "lifetime_ps": 11, "percent_of_heat": 1.4}], "heat_capacity_weighted_anharmonic_linewidth_percent_of_frequency": 4.9, "cubic_forces_at_classical_thermal_displacements_percent_of_harmonic": 20, "four_phonon_percent_of_heat_carrying_phonons_scattering": 13, "tunnelling_percent_of_conductivity": 16}, "ground_state": {"method": "r²SCAN+rVV10", "program": "dft", "energy_above_hull_meV_per_atom": 0, "magnetic_order": "none"}, "notes_on_the_results": {"notes": ["The isotopes' scattering is by Tamura's formula, with each atom's density of modes from our own sum over 37,037 wavevectors, in place of phono3py's widths.", "The four-phonon rates are our own sum of the golden rule. Beside the quartic constants, their amplitude has the cubic ones in second order, which cancel much of the quartic term where stiff bonds swing.", "Resonances, which the three-phonon rates already count, are subtracted from the four-phonon ones, and a rate that then falls below zero is set to zero.", "The isotopically pure conductivity isn't given, since it's sensitive to the four-phonon rates. A mode whose rate is set to zero may be left with hardly any scattering but the isotopes'.", "The direction of the lowest principal value lies 37° from the normal to a and b.", "The conductivity would be 16% higher without four-phonon scattering, and 1% lower in the relaxation-time approximation.", "Our own correction for the longest sound waves, which phono3py's mesh samples poorly, gives 8% of the conductivity.", "The grains' walls are taken to scatter every phonon. The conductivity in grains includes 0.09 W/(m K) of tunnelling, which was calculated again with the walls' scattering added to the modes' widths. The values by axis within one grain include tunnelling.", "Tunnelling isn't calculated again for the mean value without four-phonon scattering, but is held at 0.09 W/(m K).", "By the fitted force constants, the lowest optical mode at Γ is 39 cm⁻¹, moving the atoms mostly along b, with 73% of its kinetic energy on Cs and 20% on Cl; and the lowest mode of the waves that double the cell, at q = (1/2, 1/2, 0), is 27 cm⁻¹, with 44% of its kinetic energy on U, 32% on Cs and 17% on Cl. Under 40 cm⁻¹ the fit can be off by tens of cm⁻¹, and can hide a weak instability. A mode can be low because its atoms are heavy, so these shares needn't show which atom is held most loosely.", "At 300 K its phonons are strongly damped. Heat then also shifts their frequencies, which is left out, and can change the value by a third or more.", "A separate calculation of its harmonic spectrum, by frozen waves, found no imaginary mode at its own wavevectors."]}, "run_times": {"this_property": ["Drawing of randomly displaced supercells: 1 s on 4 vCPUs (AMD EPYC).", "r²SCAN+rVV10 single point, 66 runs: from 8 s (27 atoms, 12 k-points) to 15 s (45 atoms, 6 k-points) on 16 vCPUs (AMD EPYC), summing to 12 min.", "r²SCAN+rVV10 single point, 96 runs: from 13 s (27 atoms, 4 k-points) to 28 s (36 atoms, 4 k-points) on 4 vCPUs (AMD EPYC), summing to 31 min.", "r²SCAN DFPT permittivity and Born charges with their ground state (9 atoms, 60 k-points, 72-point k-mesh for the field's response in a reduced basis, 480-point k-mesh for the sum of the electric susceptibility): 1.9 min on 16 vCPUs (AMD EPYC).", "phono3py and our own script, phonon Boltzmann transport with three-phonon scattering and randomly sampled four-phonon processes, after a fit of force constants to given forces (9 atoms, 1,170 three-phonon q-points): 32 min on 16 vCPUs (Intel Xeon).", "Together these used 14 vCPU-hours."]}}